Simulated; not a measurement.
{"formula": "Y6Fe2Zn", "space_group": "Immm", "property": "electric field gradients and quadrupole couplings", "method": {"name": "r²SCAN", "program": "dft", "known_error": "In our tests on 74 crystals, none a known magnet or with a U, 83 quadrupole couplings lay typically 10% from the measured ones, but small ones can be far off, and in four salts with nearly degenerate d orbitals Fe's Mössbauer splittings were mostly 1.6 to 3 times too large."}, "notes": ["The gradients are for atoms at rest. Vzz is the tensor's principal value of largest size. A coupling is the size of eQVzz/h, for the isotope's tabulated quadrupole moment Q (Stone, IAEA, INDC(NDS)-0833, 2021). A site's number counts its element's sites in the structure's order.", "The gradients are those of the magnetic state, whose order, uneven filling of the orbitals or slight distortion can give a site a gradient or an asymmetry that the structure's symmetry forbids. Where it makes a site's atoms differ, the largest is given. An NQR line leaves out the hyperfine field of that order, which would split it.", "The remaining notes are on the crystal's structure and ground state.", "r²SCAN puts the magnetic metals Cr, Fe and Co too low in energy beside many of their compounds, so one that has been made can seem unstable, most of all where that element is among its competing phases.", "r²SCAN can give a metal moments that are too large, or that the real one lacks, and can choose the wrong order."], "caution": "Some of these results are doubtful; see the notes after them.", "structure": {"cell": {"a": 9.58, "b": 9.543, "c": 10.047}, "sites": [["Y", "8l", 0, 0.303, 0.2379], ["Y", "8m", 0.202, 0, 0.1821], ["Y", "8n", 0.2751, 0.3187, 0], ["Fe", "4g", 0, 0.1217, 0], ["Fe", "4i", 0, 0, 0.3908], ["Zn", "2b", 0, 0.5, 0.5], ["Zn", "2d", 0.5, 0, 0.5]], "relaxed_in": "r²SCAN", "starting_structure": "a calculated one from the Alexandria database"}, "values": {"sites": {"Y1": {"Vzz_1e21_V_per_m2": 5.03, "asymmetry": 0.9}, "Y2": {"Vzz_1e21_V_per_m2": -2.57, "asymmetry": 0.15}, "Y3": {"Vzz_1e21_V_per_m2": -4.69, "asymmetry": 0.46}, "Fe1": {"Vzz_1e21_V_per_m2": -4.11, "asymmetry": 0.44}, "Fe2": {"Vzz_1e21_V_per_m2": -2.13, "asymmetry": 0.23}, "Zn1": {"Vzz_1e21_V_per_m2": 1.74, "asymmetry": 0.71, "Vzz_axis": "along b", "isotope": "67Zn", "quadrupole_coupling_size_MHz": 5.12, "highest_NQR_line_MHz": 1.42}, "Zn2": {"Vzz_1e21_V_per_m2": -2.39, "asymmetry": 0.71, "Vzz_axis": "along a", "isotope": "67Zn", "quadrupole_coupling_size_MHz": 7.05, "highest_NQR_line_MHz": 1.96}}}, "ground_state": {"method": "r²SCAN", "program": "dft", "energy_above_hull_meV_per_atom": 69, "magnetic_order": "antiferromagnetic", "kind_of_order_is_decided_in_this_method": false}, "notes_on_the_results": {"notes": ["At Y1, Y2, Y3, Fe1 and Fe2, a coarser mesh of k-points may change the gradient by up to a quarter, or by 0.04 × 10²¹ V/m² where it is small.", "Where the asymmetry is near 1, Vzz's sign and axis say little.", "The remaining notes are on the crystal's structure and ground state.", "The magnetic order is undecided, since the lowest states are too close to rank with confidence.", "Against the structure on which the magnetic orders were first compared, the lowest one's relaxation strains the crystal by up to 1.1%."]}, "run_times": {"this_property": ["r²SCAN single point with electric field gradients, 2 runs (36 atoms, spin-polarised): 3.1 min (54 k-points) and 6.1 min (108 k-points) on 16 vCPUs (AMD EPYC)."]}}